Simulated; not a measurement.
{"formula": "Ag6Br5F", "space_group": "P3m1", "property": "Bader charges", "method": {"name": "r²SCAN+rVV10, with Bader's analysis of the density", "program": "our DFT code", "known_error": "In our tests on over 100 crystals, our DFT code's and VASP's mean charges of an element differed by 0.01 e in the median, and by about 0.3 e at most, in perchlorates, where our DFT code's match a calculation with all the electrons."}, "notes": ["Sites are numbered by element in the order of the structure's list, and are given only where an element's atoms differ by 0.05 e or more.", "A Bader charge is not an oxidation state: in a salt it's usually smaller, and in an alloy it also counts how the atoms share the space.", "Our own script averages the atoms' charges, and gives any maximum of the density on a bond between two like atoms of a non-metal or metalloid to those atoms.", "The remaining notes are on the crystal's structure and ground state.", "r²SCAN+rVV10 puts Cu's and Ag's filled d levels too high, so such a compound's gap is typically 1 to 2 eV too narrow, and can close."], "caution": "The crystal's structure or ground state is in some doubt; see the notes after the results.", "structure": {"cell": {"a": 4.275, "c": 19.104}, "sites": [["Ag", "1a", 0, 0, 0], ["Ag", "1a", 0, 0, 0.2912], ["Ag", "1a", 0, 0, 0.6446], ["Ag", "1b", "1/3", "2/3", 0.0876], ["Ag", "1b", "1/3", "2/3", 0.7299], ["Ag", "1c", "2/3", "1/3", 0.3866], ["Br", "1a", 0, 0, 0.147], ["Br", "1a", 0, 0, 0.4368], ["Br", "1a", 0, 0, 0.791], ["Br", "1b", "1/3", "2/3", 0.5855], ["Br", "1b", "1/3", "2/3", 0.9425], ["F", "1c", "2/3", "1/3", 0.2662]], "relaxed_in": "r²SCAN+rVV10", "starting_structure": "a calculated one, made by putting other elements into a structure from the Materials Project or the Crystallography Open Database and relaxing it with the learned potential PET-OMat"}, "values": {"mean_charges_e": {"Ag": 0.48, "Br": -0.43, "F": -0.75}, "charges_of_unlike_sites_e": {"Ag1": 0.44, "Ag2": 0.64, "Ag3": 0.44, "Ag4": 0.45, "Ag5": 0.44, "Ag6": 0.49}, "mean_basin_volumes_Å3": {"Ag": 21.2, "Br": 31.6, "F": 15.9}}, "ground_state": {"method": "r²SCAN+rVV10", "program": "our DFT code", "energy_above_hull_meV_per_atom": 99, "magnetic_order": "none"}, "notes_on_the_results": {"notes": ["The remaining notes are on the crystal's structure and ground state.", "The crystal's relaxation moved far from the starting structure."]}, "run_times": {"this_property": ["Our DFT code, r²SCAN+rVV10 single point with Bader charges (12 atoms, 162 k-points): 20 s on 4 vCPUs (AMD EPYC)."]}}